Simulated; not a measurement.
{"formula": "AgAlTeSe", "space_group": "Cc", "property": "Pockels effect", "method": {"name": "r²SCAN perturbation theory for χ⁽²⁾, the Raman tensors and the Born charges, and r²SCAN+rVV10 finite displacements for the vibrations at Γ, in a clamped cell at 0 K and at low optical frequency", "program": "The DFT code, with our own scripts for combining those by Veithen, Gonze and Ghosez's formula", "known_error": "In our tests on ten bulk crystals with gaps over 1.5 eV in r²SCAN, a main entry was typically 16% from the measured one and 0.6 to 1.3 times it, but three or four times off against films of AlN and GaN, and other entries were rougher."}, "notes": ["r is in Voigt's notation, with x along a, y along b and z normal to both. Symmetry gives the entries that aren't listed, and all change sign in the inverted crystal.", "Each largest value is over all polarisations of the light and directions of the field. The field's sense, which isn't given, is the one that makes r positive, and its parts' signs follow that.", "A field E changes the refractive index n by −n³rE/2.", "The electrons' and the ions' parts are given for the six largest entries only.", "The values leave out spin–orbit coupling.", "The remaining notes are on the crystal's structure and ground state.", "r²SCAN+rVV10 puts Cu's and Ag's filled d levels too high, so such a compound's gap is typically 0.6 to 1.1 eV too narrow, and can close."], "values": {"largest_r_pm_per_V": 4.58, "largest_n3r_pm_per_V": 84.9, "largest_n3r_over_the_permittivity_along_the_field_pm_per_V": 9.21, "of_the_largest_r": {"light_polarised": "at θ = 52° from z and φ = 0° from x", "field": "at θ = 55° from z and φ = 0° from x", "electrons_part_pm_per_V": 3.49, "ions_part_pm_per_V": 1.09, "clamped_permittivity_along_the_field": 9.22, "vibrations_that_give_most": [{"frequency_cm-1": 155, "part_pm_per_V": 1.0, "kinetic_energy": "68% on Se, 18% on Ag and 13% on Te"}, {"frequency_cm-1": 128, "part_pm_per_V": 0.17, "kinetic_energy": "49% on Te, 34% on Ag and 11% on Se"}]}, "r_pm_per_V": {"r42": -2.98, "r51": 2.89, "r23": -2.64, "r13": 2.55, "r53": 1.12, "r11": 0.97, "r31": 0.92, "r62": 0.4, "r21": 0.25, "r33": -0.14}, "electrons_parts_pm_per_V": {"r42": -2.21, "r51": 2.09, "r23": -2.13, "r13": 2.02, "r53": 0.93, "r11": 0.67}, "ions_parts_pm_per_V": {"r42": -0.77, "r51": 0.8, "r23": -0.51, "r13": 0.54, "r53": 0.2, "r11": 0.3}, "refractive_indices_for_light_polarised": {"at θ = 20° from z and φ = 180° from x": 2.593, "along b": 2.647, "at θ = 70° from z and φ = 0° from x": 2.652}}, "structure": {"cell": {"a": 8.705, "b": 8.71, "c": 7.09, "beta": 126.13}, "sites": [["Ag", "4a", 0, 0.1357, 0], ["Al", "4a", 0.023, 0.3859, 0.4986], ["Te", "4a", 0.1528, 0.1362, 0.7495], ["Se", "4a", 0.1247, 0.3927, 0.2487]], "relaxed_in": "r²SCAN+rVV10", "starting_structure": "a calculated one from the Open Quantum Materials Database"}, "ground_state": {"method": "r²SCAN+rVV10", "program": "dft", "energy_above_hull_meV_per_atom": 25, "magnetic_order": "none"}, "notes_on_the_results": {"notes": ["The electrons' response keeps r²SCAN's own gap, which is about 1.7 eV on its k-mesh, though a mesh can miss the band edges. The cell is clamped, as above its acoustic resonances, so the part that a piezoelectric strain adds is left out.", "The product n³r is largest for about the same light and field as r.", "The ratio of n³r to the clamped permittivity along the field is largest for about the same light and field as r."]}, "run_times": {"this_property": ["r²SCAN DFPT Raman tensors and χ⁽²⁾ with their ground state (8 atoms, 4×4×4 k-mesh, 448-point k-mesh for the density and further k-points of its own for the field's response): 8.7 min on 16 vCPUs (AMD EPYC).", "r²SCAN+rVV10 finite-difference Γ-point phonons with their ground state (8 atoms, 75 k-points): 64 s on 16 vCPUs (AMD EPYC).", "r²SCAN DFPT permittivity and Born charges with their ground state (8 atoms, 75 k-points, 6×6×6 k-mesh for the density and further k-points of its own for the field's response): 1.9 min on 16 vCPUs (AMD EPYC).", "Together these used 3.1 vCPU-hours."]}}